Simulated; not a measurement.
{"formula": "Sr3In2Ga2", "space_group": "C2/m", "property": "optical response and colour of a metal", "method": {"name": "r²SCAN", "program": "dft", "known_error": "In our tests on 21 metals, its reflectance near 633 nm missed the measured one by 4 percentage points in the median, but by 19 to 28 in copper, TiN and AuAl₂, and in an earlier test by 38 in VN."}, "notes": ["The spectrum is that of independent particles, without local fields or spin–orbit coupling. The free electrons' damping isn't calculated, but taken as 0.1 eV. The transitions between bands are smeared by 0.1 eV, and their lifetimes, which would smooth peaks and dips, are left out.", "A reflectance is a flat surface's at normal incidence, and the colour is that of its mirror reflection in daylight. They and ε are means over polarisations. The film is free-standing and has that mean ε, and the sunlight is AM1.5G. The sphere is far smaller than the wavelength, and a value for a range is a mean over photon energy.", "The lowest plasmon is taken as the first energy at which ε₁ rises through zero with an ε₂ under 2, or under 5 if that zero is sharp. The strongest peak of energy loss can lie far higher. Over 8 eV ε₁ often grazes zero, so the plasmon can be many eV wide, and another zero could have counted. Its energy hasn't been tested against measurement."], "structure": {"cell": {"a": 12.406, "b": 4.335, "c": 8.949, "beta": 115.31}, "sites": [["Sr", "2a", 0, 0, 0], ["Sr", "4i", 0.1939, 0, 0.6525], ["In", "4i", 0.4782, 0, 0.6651], ["Ga", "4i", 0.3003, 0, 0.0627]], "relaxed_in": "r²SCAN", "starting_structure": "a calculated one from the Alexandria database"}, "values": {"unscreened_plasma_energy_of_free_electrons_eV": 2.95, "least_unscreened_plasma_energy_over_polarisations_eV": 1.38, "polarisation_of_plasmon_and_onset": "in the direction in which the crystal conducts best", "lowest_plasmon_eV": 10.77, "interband_onset_eV": null, "reflectance_percent": {"450 nm": 51, "550 nm": 52, "633 nm": 53, "650 nm": 54}, "permittivity_at_633_nm": {"ε1": -0.8, "ε2": 18}, "interband_ε2": {"0.5 eV": 21, "0.75 eV": 28, "1 eV": 20, "1.25 eV": 22, "1.5 eV": 18, "2 eV": 18, "3 eV": 8.0, "5 eV": 4.7}, "plasmonic_quality_−ε1/ε2_at_633_nm": 0.04, "colour_CIELAB": {"L*": 77, "a*": 0, "b*": 2, "C*": 2}, "sunlight_absorbed_by_an_opaque_piece_percent": 47, "daylight_through_a_10_nm_film_percent": 29, "width_of_hyperbolic_range_eV": 0.29, "absorption_of_a_small_sphere_in_water_um2_per_um3": {"400 to 700 nm": 23, "700 to 1350 nm": 6.1}, "mean_interband_ε2_from_800_to_2500_nm": 22}, "ground_state": {"method": "r²SCAN", "program": "dft", "energy_above_hull_meV_per_atom": 18, "magnetic_order": "none"}, "notes_on_the_results": {"notes": ["The free electrons' plasma energy is 2.95 eV (4.5 along b, 2.0 at 13° from c and 1.4 at 12° from a). The plasmon is given for light polarised in the direction in which the crystal conducts best. With the transitions between bands, the lowest plasmon lies at 10.77 eV, where that polarisation's ε₁ rises through zero and ε₂, with the free electrons' part, is 0.32.", "Up to 8 eV, the mean ε₂ of the transitions between bands has a local peak of 29 at 0.7 eV. For light polarised in the direction in which the crystal conducts best, the ε₂ of the transitions between bands is already over 1 at 0.3 eV, the lowest energy that is looked at, so no onset is given. A clear window, in which it stays under 1 just above the plasmon, is looked for only where the plasmon lies under 5 eV.", "At 633 nm, by axis, ε is −2.7 + 11i along b, −0.91 + 19i perpendicular to the ab plane and 1.2 + 26i along a. Depending on the polarisation, the reflectance runs from 50 to 58%, a contrast of 8 points.", "The absorption of a small sphere of it in water has no strong, clear peak between 0.5 and 5 eV, but rises to 102 μm² per μm³ by 5 eV. The sphere's plasmon needs ε₁ near −3.5 and a small ε₂.", "From 0.34 eV to 0.63 eV the crystal is hyperbolic: ε₁ is negative for one polarisation and positive for another, and in both larger in size than ε₂. The loss matters least at 0.47 eV, where ε is −76 + 47i along b and 36 + 22i at 48° from a. Its lower end is set by the positive ε₁, and just beyond it ε is 22 + 23i at 45° from a. Its upper end is set by the positive ε₁, and just beyond it ε is 41 + 43i at 43° from a."]}, "run_times": {"this_property": ["r²SCAN single point with independent-particle optics (7 atoms, 288 k-points, 117 bands, k·p interpolation between the k-points): 2.4 min on 4 vCPUs (AMD EPYC)."]}}